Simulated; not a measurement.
{"formula": "MgHgS2", "space_group": "Pmc2_1", "property": "phonon spectrum", "method": {"name": "harmonic phonons by finite displacements in r²SCAN", "program": "The DFT code for the forces and phonopy 4.13 for the dynamical matrices, with our own scripts for the force constants, their interpolation and the sums", "known_error": "In our tests of r²SCAN on insulators without moments, the highest optical frequency at Γ, without any longitudinal shift, was typically 1.3% from the measured one (91 crystals) and the entropy at 298 K 1.2% (62), with nine in ten within about 6 and 4%, but one soft polar mode was 30% too low. Those tests had phonopy's usual interpolation, and not this one, which hasn't been tested against measurement. It's least sure for the softest sound waves, which it can make too stiff or too soft, and so for the displacements, above all in layers, chains or molecules."}, "notes": ["The force constants are from frozen waves at 12 distinct wavevectors, on a superlattice that is at least 13 Å across.", "The LO–TO splitting is from Born charges and ε∞ found by perturbation theory with r²SCAN.", "The optical frequencies at Γ are without the shift of the longitudinal modes.", "The sums over the modes are given whether or not the crystal survives to each temperature, and leave out anharmonicity and thermal expansion.", "An instability between the calculated wavevectors could be missed, as could a weak one to a uniform strain.", "The Debye temperature is that of a Debye spectrum with the same mean frequency, and can lie far from the usual one, which rests on the sound waves.", "Wavevectors q are in the reciprocal axes of the conventional cell.", "The values leave out spin–orbit coupling.", "The remaining notes are on the crystal's structure and ground state.", "The gap in r²SCAN is typically 20 to 30% too narrow, by our tests."], "values": {"has_imaginary_modes": false, "highest_frequency_cm-1": 387, "optical_frequencies_at_gamma_cm-1": [24, 33, 53, 56, 76, 84, 134, 175, 197, 210, 220, 238, 251, 274, 282, 310, 331, 336, 344, 347, 347], "highest_longitudinal_frequency_at_gamma_cm-1": 385, "frequencies_at_zone_boundary_cm-1": {"q = (0, 1/2, 0)": [24, 24, 27, 40, 54, 64, 71, 80, 105, 142, 184, 184, 212, 218, 249, 261, 266, 273, 324, 331, 343, 345, 346, 387], "q = (1/2, 1/2, 1/2)": [24, 24, 43, 43, 46, 46, 104, 104, 186, 186, 205, 205, 237, 237, 274, 274, 286, 286, 323, 323, 330, 330, 342, 342], "q = (0, 0, 1/2)": [25, 25, 28, 28, 49, 49, 75, 75, 127, 127, 179, 179, 214, 214, 250, 250, 277, 277, 328, 328, 345, 345, 365, 365], "q = (1/2, 1/2, 0)": [26, 30, 40, 45, 49, 56, 116, 117, 169, 191, 203, 205, 234, 254, 264, 265, 279, 280, 320, 323, 328, 337, 341, 343], "q = (1/2, 0, 1/2)": [26, 26, 50, 50, 51, 51, 114, 114, 188, 188, 208, 208, 240, 240, 274, 274, 274, 274, 327, 327, 331, 331, 341, 341], "q = (0, 1/2, 1/2)": [28, 28, 37, 37, 63, 63, 85, 85, 134, 134, 190, 190, 214, 214, 245, 245, 264, 264, 344, 344, 346, 346, 358, 358], "q = (1/2, 0, 0)": [32, 34, 45, 55, 59, 64, 115, 125, 177, 196, 204, 208, 234, 256, 257, 268, 275, 280, 318, 319, 336, 340, 340, 343]}, "dispersion_cm-1": {"(ζ, 0, 0)": {"ζ = 0": [0, 0, 0, 24, 33, 53, 65, 76, 84, 134, 175, 197, 210, 238, 251, 255, 274, 282, 310, 331, 336, 344, 347, 382], "ζ = 1/8*": [17, 18, 32, 34, 36, 53, 86, 92, 98, 138, 177, 197, 223, 237, 251, 258, 274, 281, 309, 329, 333, 346, 346, 380], "ζ = 1/4": [27, 31, 40, 43, 51, 53, 98, 120, 136, 162, 182, 201, 235, 247, 250, 262, 275, 279, 310, 324, 327, 344, 347, 372], "ζ = 3/8*": [31, 34, 44, 52, 57, 60, 110, 124, 168, 190, 192, 207, 233, 253, 259, 261, 277, 279, 320, 320, 321, 343, 343, 357], "ζ = 1/2": [32, 34, 45, 55, 59, 64, 115, 125, 177, 196, 204, 208, 234, 256, 257, 268, 275, 280, 318, 319, 336, 340, 340, 343]}, "(0, ζ, 0)": {"ζ = 0": [0, 0, 0, 24, 33, 54, 56, 76, 84, 143, 175, 201, 210, 220, 238, 264, 274, 285, 310, 331, 344, 347, 347, 385], "ζ = 1/8*": [10, 11, 23, 24, 36, 53, 58, 77, 87, 144, 176, 198, 210, 220, 240, 263, 274, 282, 314, 331, 344, 346, 347, 385], "ζ = 1/4*": [17, 20, 25, 39, 43, 53, 63, 79, 94, 143, 179, 192, 211, 219, 244, 261, 273, 276, 320, 330, 343, 345, 347, 386], "ζ = 3/8*": [22, 25, 26, 40, 53, 59, 68, 80, 102, 142, 181, 187, 212, 218, 247, 260, 269, 273, 323, 330, 343, 345, 346, 387], "ζ = 1/2": [24, 24, 27, 40, 54, 64, 71, 80, 105, 142, 184, 184, 212, 218, 249, 261, 266, 273, 324, 331, 343, 345, 346, 387]}, "(0, 0, ζ)": {"ζ = 0": [0, 0, 0, 24, 34, 53, 56, 76, 94, 134, 178, 197, 210, 220, 251, 255, 281, 282, 319, 331, 336, 344, 347, 384], "ζ = 1/8*": [9, 10, 25, 26, 35, 52, 58, 77, 95, 135, 178, 195, 210, 219, 253, 253, 279, 282, 320, 333, 337, 344, 346, 383], "ζ = 1/4*": [17, 19, 25, 32, 47, 48, 63, 78, 100, 136, 179, 189, 211, 218, 250, 255, 275, 281, 322, 332, 344, 346, 346, 379], "ζ = 3/8*": [22, 25, 26, 31, 46, 52, 69, 78, 114, 135, 179, 183, 212, 216, 248, 253, 274, 280, 325, 330, 344, 345, 356, 373], "ζ = 1/2": [25, 25, 28, 28, 49, 49, 75, 75, 127, 127, 179, 179, 214, 214, 250, 250, 277, 277, 328, 328, 345, 345, 365, 365]}}, "density_of_states": {"bin_width_cm-1": 20, "percent_of_modes": [0, 12, 12, 1, 2, 6, 2, 2, 3, 8, 3, 5, 6, 11, 1, 2, 9, 11, 2, 0]}, "mean_frequency_cm-1": 196, "mean_frequency_by_element_cm-1": {"Mg": 254, "Hg": 57, "S": 237}, "debye_temperature_of_the_mean_frequency_K": 376, "widest_gap_cm-1": 19, "branch_groups": [{"branches": 18, "range_cm-1": [0, 289], "kinetic_energy_percent": {"S": 52, "Hg": 33, "Mg": 15}}, {"branches": 6, "range_cm-1": [308, 387], "kinetic_energy_percent": {"Mg": 56, "S": 44}}], "zero_point_energy_meV_per_atom": 36.5, "vibrational_free_energy_meV_per_atom": {"50 K": 35, "100 K": 30, "200 K": 9, "298 K": -22, "600 K": -159, "1000 K": -399}, "vibrational_entropy_J_per_K_mol_atoms": {"50 K": 6.7, "100 K": 13.9, "200 K": 25.9, "298 K": 34.6, "600 K": 51.2, "1000 K": 63.7}, "isochoric_heat_capacity_J_per_K_mol_atoms": {"50 K": 7.7, "100 K": 13.7, "200 K": 20.4, "298 K": 22.7, "600 K": 24.3, "1000 K": 24.7}, "isochoric_specific_heat_at_298_K_J_per_g_K": 0.314, "mean_on_site_force_constant_N_per_m": {"Mg": 108, "Hg": 69, "S": 119}, "rms_displacement_along_one_axis_at_298_K_Å": {"Mg": 0.123, "Hg": 0.163, "S": 0.12}, "rms_displacement_along_one_axis_at_0_K_Å": {"Mg": 0.061, "Hg": 0.046, "S": 0.054}, "rms_displacement_by_axis_at_298_K_Å": {"Mg": {"a": 0.122, "b": 0.123, "c": 0.125}, "Hg": {"a": 0.159, "b": 0.164, "c": 0.164}, "S": {"a": 0.121, "b": 0.119, "c": 0.12}}}, "structure": {"cell": {"a": 4.113, "b": 7.057, "c": 6.689}, "sites": [["Mg", "2a", 0, 0.1691, 0], ["Hg", "2b", 0.5, 0.3271, 0.4958], ["S", "2a", 0, 0.1538, 0.6341], ["S", "2b", 0.5, 0.3259, 0.1121]], "relaxed_in": "r²SCAN", "starting_structure": "a calculated one from the Alexandria database"}, "ground_state": {"method": "r²SCAN", "program": "dft", "energy_above_hull_meV_per_atom": 35, "magnetic_order": "none"}, "notes_on_the_results": {"notes": ["For the interpolation, each force constant, apart from the dipoles' part, which is summed by Ewald's method, is shared among its pair's periodic images, with weights that fall as the seventh power of their distance, and the shares are then adjusted to meet Born and Huang's conditions of rotational invariance and zero stress. That leaves the modes at the superlattice's own wavevectors as they were calculated.", "The zone's boundary is listed only where a wave doubles the cell. The softest mode there has 89% of its kinetic energy on Hg, and moves the atoms mostly along a. Hg moves furthest.", "The dispersion's lines are in the reciprocal axes of the conventional cell, and run from Γ up to the wave that doubles the primitive cell. A point with * is interpolated, which is least sure for the lowest branches, and can make a real mode imaginary, or an imaginary one real. At ζ = 0 the longitudinal modes have their shift for that direction."]}, "run_times": {"this_property": ["r²SCAN single point, 17 runs (8 atoms, 128 k-points): 17 to 26 s each on 4 vCPUs (AMD EPYC), summing to 6.4 min.", "r²SCAN single point, 72 runs: from 8 s (16 atoms, 64 k-points) to 27 s (32 atoms, 32 k-points) on 16 vCPUs, summing to 18 min.", "r²SCAN DFPT permittivity and Born charges with their ground state (8 atoms, 90 k-points, further k-points of its own for the field's response): 30 s on 16 vCPUs (AMD EPYC).", "phonopy, phonon spectrum and thermal properties from given force constants (8 atoms): 2 s on 4 vCPUs (Intel Xeon).", "phonopy, phonon spectrum and thermal properties from given force constants (8 atoms): 6 s on 1 vCPU (Intel Xeon).", "phonopy, phonon density of states from given force constants (8 atoms): 1 s on 1 vCPU (Intel Xeon).", "phonopy, phonon dispersion from given force constants (8 atoms): 1 s on 1 vCPU (Intel Xeon).", "Together these used 5.3 vCPU-hours."]}}